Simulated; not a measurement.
{"material": "amorphous Ge₄₀Se₆₀", "family": "infrared chalcogenide glasses", "design": {"base": "Ge", "second": "Se", "second_percent": 60, "third": null, "third_percent": 0, "fourth": null, "fourth_percent": 0}, "nominal_atomic_percent": {"Ge": 40.0, "Se": 60.0}, "method": "One cell of this glass, which learned potentials quenched from the melt and DFT then relaxed. One cell's values scatter about the glass's. The melts were cooled under a load, which was chosen to bring six trial glasses near their measured densities. So fast a quench leaves more disorder than a real glass has, and the composition may really crystallise or unmix. VASP then calculated the cells in r²SCAN+rVV10 at one k-point, without spin. A cell counts as relaxed if no force is over 0.15 eV/Å. A learned potential proposes how the ions follow a strain or a field, and directions in which it slides are pinned. That can leave one cell's modulus a fifth too high. The moduli are Voigt's averages, an upper bound. Neighbours are counted within 0.4 Å of the sum of their covalent radii but not across four-membered rings, and their means are over the atoms. The mean bond length averages each kind of bond's median. The formation energy is from the elements' crystals and molecules, whose runs had their own cutoff and k-meshes, with no correction. The electrons' responses are plain r²SCAN's. The spectrum is of independent electrons on a finer mesh, with the empty bands raised by HSE06's shift. Tauc's line is fitted where α is 100,000 to 400,000 per cm. The index is at 1550 nm, from that spectrum alone. The index leaves out the defects' absorption, below the Tauc gap or under 0.25 eV in r²SCAN. A nearly gapless cell's index can be a fifth from the others'.", "check_against_measurements": {"summary": "Against measurements on chalcogenide films and glasses, this method's mean error, and its root-mean-square error in a change, were: density 3% low and 4% (32 cases, and 1 with no value); Young's modulus 14% low and 20% (32 cases); index 7% high and 11% (18 cases); dielectric constant κ 4% high and 24% (8 cases, and 2 with no value); Tauc gap 22% low and 29% (27 cases). Over amorphous materials of all sorts, they were 1% high and 2% for 50 bond lengths, and 1% high and 13% for 53 coordination numbers. Between like materials the Tauc gap did no better than predicting no change. There were too few cases to judge dielectric constant κ. No formation energy or thermal conductivity was compared.", "properties": {"density": {"bar": "met", "least_change_taken_as_resolved": "10%"}, "Young's modulus": {"bar": "missed, with an error in a change of 20%, against a bar of 13% and 44% for predicting no change", "least_change_taken_as_resolved": "22%"}, "refractive index": {"bar": "missed, with an error in a change of 11%, against a bar of 3.5% and 22% for predicting no change", "least_change_taken_as_resolved": "13%"}, "mean bond length": {"bar": "missed, with an error in a change of 2.7% among films, against a bar of 2% and 22% for predicting no change", "least_change_taken_as_resolved": "4%"}, "mean coordination number": {"bar": "missed, with an error in a change of 13% (15% among films), against a bar of 10% and 69% for predicting no change", "least_change_taken_as_resolved": "17%"}}, "failed": {"Tauc gap, between like materials": "an error in a change of 29%, against a bar of 9% and 24% for predicting no change"}}, "atoms_in_the_cell": {"Ge": 40, "Se": 60}, "density_g_per_cm3": 4.52, "youngs_modulus_gpa": 20.519, "mean_coordination": 2.76, "mean_bond_length_angstrom": 2.407, "formation_energy_ev_per_atom": -0.178, "bulk_modulus_gpa": 16.525, "shear_modulus_gpa": 7.935, "failures": [], "structure_from_the_learned_potential": {"cubic_cell_side_angstrom": 14.08, "positions_angstrom": {"Ge": [[12.033, 8.454, 1.814], [8.548, 8.401, 2.377], [1.978, 3.574, 11.418], [10.398, 0.639, 0.646], [0.014, 4.648, 8.648], [8.948, 7.556, 7.78], [6.708, 0.246, 10.911], [0.456, 9.007, 7.534], [7.013, 10.14, 5.22], [10.026, 13.748, 6.147], [8.741, 13.627, 12.296], [1.065, 7.469, 10.836], [7.418, 11.723, 1.388], [2.9, 2.503, 9.207], [6.704, 10.918, 11.923], [9.146, 1.601, 3.958], [0.82, 12.292, 12.299], [12.767, 5.078, 12.132], [11.742, 6.934, 5.447], [6.251, 13.153, 3.313], [7.178, 7.329, 10.231], [12.028, 11.169, 13.574], [1.986, 5.528, 13.948], [2.943, 12.579, 3.294], [5.911, 2.869, 5.085], [3.299, 13.823, 11.167], [10.094, 4.618, 0.664], [13.852, 13.615, 1.865], [11.093, 6.196, 2.35], [3.298, 9.533, 5.315], [9.11, 2.514, 7.276], [6.745, 2.04, 9.179], [11.695, 9.595, 4.833], [3.695, 4.386, 2.737], [2.542, 1.637, 1.794], [4.185, 6.921, 12.262], [12.331, 12.012, 7.608], [11.831, 0.625, 9.209], [7.118, 6.274, 13.841], [1.741, 5.744, 5.059]], "Se": [[13.892, 13.527, 8.383], [3.506, 0.186, 8.865], [6.751, 6.699, 7.994], [11.378, 1.869, 6.964], [5.025, 7.034, 0.481], [0.396, 11.677, 0.545], [8.026, 0.184, 0.442], [5.663, 4.999, 3.791], [13.059, 11.319, 11.292], [4.441, 13.385, 4.901], [2.209, 6.212, 2.381], [10.291, 10.026, 2.544], [2.765, 2.554, 3.98], [8.717, 3.421, 9.397], [1.252, 0.54, 12.051], [10.248, 12.706, 8.538], [1.369, 10.672, 6.153], [13.651, 5.228, 0.22], [3.556, 7.255, 5.749], [0.008, 6.85, 6.57], [10.787, 2.633, 1.902], [8.72, 8.006, 0.021], [1.437, 3.032, 7.395], [12.828, 7.038, 10.723], [5.553, 11.381, 13.919], [12.403, 8.734, 13.627], [2.96, 11.523, 11.609], [9.077, 11.265, 12.225], [11.962, 12.43, 5.305], [6.805, 1.489, 3.069], [5.165, 10.247, 6.666], [10.908, 0.595, 12.41], [0.222, 1.729, 1.15], [9.114, 6.545, 3.676], [13.606, 3.191, 10.916], [10.46, 4.627, 12.396], [3.874, 3.232, 0.643], [4.994, 0.889, 12.417], [10.586, 5.917, 7.341], [12.386, 5.064, 3.969], [6.988, 5.426, 11.618], [1.834, 9.182, 9.41], [2.159, 5.59, 9.818], [12.298, 9.641, 8.014], [6.145, 12.219, 9.979], [3.256, 10.216, 3.008], [8.505, 3.674, 5.263], [9.015, 9.494, 6.38], [13.692, 9.115, 3.3], [0.772, 13.247, 3.993], [7.763, 4.278, 0.848], [11.494, 13.303, 2.229], [5.035, 3.626, 8.814], [8.011, 12.253, 4.792], [1.982, 8.147, 12.91], [6.431, 9.225, 3.043], [9.304, 8.301, 10.035], [5.555, 8.908, 11.025], [3.517, 13.62, 1.228], [7.474, 0.753, 7.281]]}}, "structure_relaxed_by_dft": {"cubic_cell_side_angstrom": 14.108, "positions_angstrom": {"Ge": [[11.987, 8.472, 1.649], [8.529, 8.464, 2.464], [2.013, 3.621, 11.424], [10.573, 0.737, 0.644], [14.065, 4.429, 8.579], [8.835, 7.534, 7.734], [6.868, 0.026, 10.988], [0.286, 9.06, 7.54], [6.979, 10.182, 5.301], [9.987, 13.821, 6.072], [9.021, 13.712, 12.256], [1.042, 7.373, 10.696], [7.519, 11.721, 1.42], [2.916, 2.332, 9.354], [7.203, 10.422, 11.932], [9.219, 1.725, 4.033], [0.906, 12.369, 12.536], [12.758, 5.075, 12.109], [11.657, 6.963, 5.339], [6.298, 13.221, 3.363], [6.829, 7.26, 10.089], [11.932, 11.37, 13.601], [1.891, 5.535, 14.006], [2.991, 12.765, 3.434], [5.91, 2.904, 5.076], [3.485, 13.723, 11.385], [10.099, 4.645, 0.579], [13.945, 13.708, 1.963], [11.064, 6.231, 2.222], [3.241, 9.68, 5.412], [9.048, 2.565, 7.337], [6.762, 1.897, 9.339], [11.983, 9.549, 4.735], [3.707, 4.46, 2.718], [2.635, 1.671, 1.772], [4.144, 6.602, 12.145], [12.22, 12.032, 7.629], [11.638, 0.643, 9.237], [7.08, 6.374, 13.844], [1.788, 5.847, 5.09]], "Se": [[13.713, 13.633, 8.429], [3.625, 0.047, 9.065], [6.72, 6.478, 7.83], [11.324, 1.941, 7.006], [4.973, 7.086, 0.388], [0.478, 11.755, 0.738], [8.271, 0.133, 0.407], [5.673, 5.064, 3.795], [13.168, 11.534, 11.417], [4.517, 13.556, 5.025], [2.163, 6.274, 2.422], [10.356, 10.039, 2.676], [2.77, 2.61, 3.952], [8.693, 3.389, 9.489], [1.49, 0.566, 12.247], [10.081, 12.757, 8.418], [1.167, 10.708, 6.101], [13.554, 5.244, 0.197], [3.577, 7.393, 5.695], [14.057, 6.914, 6.501], [10.9, 2.748, 1.866], [8.706, 8.118, 0.094], [1.413, 2.702, 7.538], [12.825, 6.983, 10.637], [5.902, 11.334, 13.89], [12.24, 8.898, 13.504], [3.006, 11.456, 11.869], [9.587, 11.475, 11.984], [11.906, 12.441, 5.314], [6.913, 1.527, 3.086], [5.135, 10.347, 6.776], [11.128, 0.833, 12.45], [0.289, 1.77, 1.168], [9.132, 6.545, 3.652], [13.661, 3.174, 10.904], [10.427, 4.745, 12.34], [3.952, 3.283, 0.624], [5.221, 0.73, 12.576], [10.63, 6.033, 7.368], [12.358, 5.101, 3.886], [7.001, 5.434, 11.639], [1.755, 9.172, 9.349], [2.106, 5.498, 9.618], [12.204, 9.711, 8.204], [6.362, 12.037, 10.102], [3.254, 10.408, 3.128], [8.436, 3.782, 5.356], [9.027, 9.399, 6.25], [13.774, 8.988, 3.065], [0.848, 13.525, 4.111], [7.766, 4.366, 0.821], [11.587, 13.476, 2.335], [5.039, 3.503, 9.034], [8.015, 12.299, 4.91], [1.956, 7.949, 12.806], [6.395, 9.267, 3.126], [8.916, 8.405, 9.964], [4.99, 8.531, 10.757], [3.646, 13.668, 1.33], [7.429, 0.788, 7.301]]}}, "run_times": ["melt and quench on a learned NEP in LAMMPS, and an anneal on PET-MAD-S 1.6, 6 runs (100 atoms): 774 to 871 s each on 4 vCPUs (AMD EPYC, Intel Xeon).", "r²SCAN+rVV10 relaxation in VASP, 6 runs (100 atoms): 410 to 1,213 s each on 16 vCPUs (AMD EPYC, Intel Xeon).", "r²SCAN response to a field in VASP, 4 runs (100 atoms): 909 to 3,490 s each on 16 vCPUs (AMD EPYC, Intel Xeon).", "r²SCAN+rVV10 force constants in VASP, 4 runs (100 atoms): 427 to 742 s each on 16 vCPUs (AMD EPYC, Intel Xeon).", "r²SCAN+rVV10 elastic constants in VASP, 6 runs (100 atoms): 644 to 2,364 s each on 16 vCPUs (AMD EPYC, Intel Xeon).", "HSE06 levels in VASP, 4 runs (100 atoms): 181 to 262 s each on 16 vCPUs (AMD EPYC, Intel Xeon).", "r²SCAN optical spectrum in VASP, 4 runs (100 atoms): 479 to 641 s each on 16 vCPUs (AMD EPYC, Intel Xeon)."]}